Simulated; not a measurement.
{"formula": "Sr3CuAg3", "space_group": "C2/m", "property": "relaxed structure and formation energy", "method": {"name": "r²SCAN", "program": "dft", "known_error": "On alloys and other crystals with few anions or none in our tests, it missed measured formation enthalpies by 0.05 eV per atom and volumes by 1.5% on average. Its competing phases and elements may have used any of our builds. Put on one zero, their energies agreed within 0.13 meV per atom in nine of ten, but about one magnetic run in fifty ended in another state."}, "notes": ["A learned potential took the relaxation's first steps, and DFT finished it. No distortion of lower symmetry was looked for, except any that an order of spins or orbitals brings, so the crystal may be unstable against one.", "The hull is built from a list of measured and predicted phases of these elements, in the same method. Most of those were relaxed by a learned potential and then loosely by DFT, which in a few left the potential's cell as it was.", "In our tests the cohesive energies of 22 transition metals missed by 0.4 eV per atom on average, and a compound carries its elements' errors in proportion.", "The states at the Fermi level are averaged over about 0.1 eV.", "A label such as Sr1 counts that element's sites, in the structure's order.", "The formation energy is relative to fcc Sr (ferromagnetic in r²SCAN, unlike the real metal; the moments lower that metal by about 8 meV per Sr atom), fcc Cu and fcc Ag.", "Our list of phases has no other structure of this formula, so none was compared."], "values": {"formation_energy_eV_per_atom": -0.218, "energy_above_hull_meV_per_atom": 31, "cohesive_energy_eV_per_atom": 2.77, "band_gap_eV": 0.0, "states_at_fermi_level_per_eV_per_atom": 0.54, "unenhanced_sommerfeld_coefficient_mJ_per_K2_per_mol_of_atoms": 1.27, "density_g_per_cm3": 5.4, "volume_Å3_per_atom": 28.54, "magnetic_order": "none", "dimensions_of_bonding": 3, "is_polar": false, "nearest_neighbours_Å": {"Cu–Ag": 2.6, "Ag–Ag": 2.78, "Sr–Ag": 3.2, "Sr–Cu": 3.25}, "neighbours": {"Sr1": "6 Ag at 3.20 to 3.42 Å, 2 Cu at 3.25 Å and 4 Sr (1 at 4.05, 2 at 4.13 and 1 at 4.15 Å)", "Sr2": "7 Ag at 3.30 to 3.43 Å and 6 Sr (2 at 4.05, 2 at 4.13 and 2 at 4.19 Å)", "Sr3": "4 Cu (2 at 3.29, 1 at 3.42 and 1 at 3.46 Å) and 7 Ag at 3.30 to 3.47 Å", "Cu": "3 Ag (2 at 2.60 and 1 at 2.65 Å) and 6 Sr at 3.25 to 3.46 Å", "Ag1": "2 Cu at 2.60 Å, 1 Ag at 2.78 Å and 6 Sr at 3.20 to 3.44 Å", "Ag2": "1 Cu at 2.65 Å, 1 Ag at 2.90 Å (Cu–Ag–Ag 112°) and 7 Sr at 3.28 to 3.47 Å", "Ag3": "2 Ag at 2.89 and 2.90 Å (114° apart) and 7 Sr at 3.30 to 3.40 Å"}, "lowest_mixture_of_other_formulas": [{"formula": "SrAg", "space_group": "Pnma", "share_of_atoms": 0.813, "formation_energy_eV_per_atom": -0.289, "structure_is_from": "the Materials Project"}, {"formula": "SrCu13", "space_group": "Fm-3c", "share_of_atoms": 0.154, "formation_energy_eV_per_atom": -0.031, "structure_is_by_analogy": true}, {"formula": "SrAg2", "space_group": "Imma", "share_of_atoms": 0.033, "formation_energy_eV_per_atom": -0.287, "structure_is_from": "the Materials Project"}], "energy_above_that_mixture_meV_per_atom": 31}, "structure": {"cell": {"a": 11.656, "b": 4.463, "c": 16.331, "beta": 109.88}, "sites": [["Sr", "4i", 0.0318, 0, 0.2667], ["Sr", "4i", 0.1767, 0, 0.5789], ["Sr", "4i", 0.3262, 0, 0.9024], ["Cu", "4i", 0.3909, 0, 0.1229], ["Ag", "4i", 0.0632, 0, 0.9416], ["Ag", "4i", 0.3228, 0, 0.2618], ["Ag", "4i", 0.4681, 0, 0.5782]], "relaxed_in": "r²SCAN", "before_relaxation": {"source": "a calculated one from the Alexandria database", "space_group": "C2/m", "cell": {"a": 11.751, "b": 4.493, "c": 16.549, "beta": 109.83}, "sites": [["Sr", "4i", 0.0298, 0, 0.2671], ["Sr", "4i", 0.1769, 0, 0.5783], ["Sr", "4i", 0.3276, 0, 0.9025], ["Cu", "4i", 0.3882, 0, 0.1241], ["Ag", "4i", 0.0637, 0, 0.9415], ["Ag", "4i", 0.3189, 0, 0.263], ["Ag", "4i", 0.4664, 0, 0.5782]]}}, "notes_on_the_results": {"notes": ["The relaxed crystal is itself among the listed phases, one from Alexandria.", "No lower state came from starting with parallel or opposed spins."]}, "run_times": {"relaxation_and_ground_state": ["The learned potential PET-MAD, first guess at the structure, which DFT may not use (14 atoms): 14 s on 4 vCPUs (AMD EPYC).", "r²SCAN single point (14 atoms, 25 k-points, spin-polarised): 41 s on 4 vCPUs (Intel Xeon).", "r²SCAN single point, 12 runs: from 8 s (14 atoms, 108 k-points, light settings) to 64 s (28 atoms, 60 k-points, spin-polarised, light settings) on 16 vCPUs (AMD EPYC), summing to 4.8 min.", "r²SCAN relaxation (14 atoms, 120 k-points, 4 steps): 16 s on 16 vCPUs (AMD EPYC).", "r²SCAN single point with band energies (14 atoms, 120 k-points, bands at 183 k-points): 37 s on 16 vCPUs (AMD EPYC).", "Together these used 94 vCPU-minutes."]}}